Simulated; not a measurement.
{"formula": "Mn4Pd7Au", "space_group": "P-1", "property": "magnetic ground state among collinear orders", "method": {"name": "r²SCAN", "program": "dft", "known_error": "On metals of V to Ni other than oxides and halides in our tests, it told rightly whether a magnet has a net moment or is an antiferromagnet in 82 of 96, made strong magnets' net moments 14% too large on average, and gave moments to 13 of 22 that have no magnetic order. Its competing phases and elements may have used any of our builds. Put on one zero, their energies agreed within 0.13 meV per atom in nine of ten, but about one magnetic run in fifty ended in another state."}, "notes": ["The moments are spins alone, and a site's is that within a sphere whose radius is about 0.4 of its atom's shortest bond.", "A label such as Mn1 counts that element's sites, in the structure's order.", "The values with spin–orbit coupling rest on a further run, with no atom moved and the spins started along c. All the others leave it out.", "Plain r²SCAN's moments in the antiferromagnetic metals that we tested were about right where the measured ones are large, but 1 to 2 μB too high where those are about 2 μB or less. Plain r²SCAN also gives moments, small or large, to many metals that have no magnetic order.", "r²SCAN's large moments on Mn made several metals' volumes over 5% too large in our tests."], "caution": "Some of these results are doubtful; see the notes after them.", "structure": {"cell": {"a": 4.872, "b": 5.512, "c": 7.251, "alpha": 78.75, "beta": 71.95, "gamma": 89.85}, "sites": [["Mn", "2i", 0.1779, 0.9248, 0.3276], ["Mn", "2i", 0.3296, 0.3346, 0.6687], ["Pd", "1a", 0, 0, 0], ["Pd", "2i", 0.1735, 0.4145, 0.344], ["Pd", "2i", 0.3262, 0.8386, 0.6579], ["Pd", "2i", 0.5008, 0.7507, 0.0031], ["Au", "1c", 0, 0.5, 0]], "relaxed_in": "r²SCAN", "starting_structure": "a calculated one from the Alexandria database"}, "values": {"magnetic_order": "antiferromagnetic", "kind_of_order_is_decided_in_this_method": true, "net_moment_μB_per_formula_unit": 0.0, "site_moments_μB": {"Mn1": [4.15, -4.15], "Mn2": [4.13, -4.13], "Pd1": [0.03, -0.03]}, "with_spin_orbit": {"sizes_of_spin_moments_μB": {"Mn": 4.14}}, "without_it_on_the_same_k_points": {"sizes_of_spin_moments_μB": {"Mn": 4.14}}, "list_of_orders": [{"order": "the ground state's order (spins opposed in all of the Mn1–Mn2 pairs at 2.84 Å, all of the Mn2–Mn2 pairs at 2.87 Å, all of the Mn1–Mn2 pairs at 2.89 Å, all of the Mn1–Mn1 pairs at 2.92 Å and all of the Mn1–Mn2 pairs at 4.64 Å)", "energy_meV_per_magnetic_atom": -100}, {"order": "spins opposed in all of the Mn1–Mn2 pairs at 2.84 Å, all of the Mn2–Mn2 pairs at 2.87 Å, all of the Mn1–Mn2 pairs at 2.89 Å, all of the Mn1–Mn1 pairs at 2.92 Å and none of the Mn1–Mn2 pairs at 4.64 Å", "energy_meV_per_magnetic_atom": -80}, {"order": "spins opposed in all of the Mn1–Mn2 pairs at 2.84 Å, all of the Mn2–Mn2 pairs at 2.87 Å, all of the Mn1–Mn2 pairs at 2.89 Å, none of the Mn1–Mn1 pairs at 2.92 Å and none of the Mn1–Mn2 pairs at 4.64 Å", "energy_meV_per_magnetic_atom": -78}, {"order": "parallel spins", "energy_meV_per_magnetic_atom": 0}]}, "ground_state": {"method": "r²SCAN", "program": "dft", "energy_above_hull_meV_per_atom": 63}, "notes_on_the_results": {"notes": ["By their coarse meshes of k-points, the list's energies can be several meV off.", "Spins are opposed in all of the Mn1–Mn2 pairs at 2.79 Å and in all of the Mn2–Mn2 pairs at 2.80 Å.", "This is the lowest state found from 34 collinear starts. The list's distances and energies, per Mn, are from rougher runs with fewer k-points, on the structure relaxed from parallel spins. With the two compared states relaxed and with the full k-points, this state lies 113 meV per Mn below parallel spins. The list leaves out further states, from −68 up."]}}